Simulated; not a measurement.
{"formula": "Ti3Sn", "space_group": "Pm-3m", "property": "magnetic moments under pressure", "method": {"name": "r²SCAN, from cells of slightly less and more volume with the shape and atoms relaxed, at 0 K", "program": "dft", "known_error": "In our tests of r²SCAN on three strongly magnetic metals, the net moment's fall with pressure was within 12% of the measured one in two of them, but three times too small in YFe₂, and in 29 crystals whose d ln m/d ln V was 1 or more, another meta-GGA found no magnetic order in half, and typically differed by a factor of two in the rest."}, "notes": ["The values leave out spin–orbit coupling.", "The remaining notes are on the crystal's structure and ground state.", "A real form can lie above another if it is made at high pressure or temperature. DFT can also misrank two forms, as r²SCAN puts rutile above anatase, and hcp Co above bcc.", "r²SCAN can give a metal moments that are too large, or that the real one lacks, and can choose the wrong order."], "caution": "The crystal's structure or ground state is in some doubt; see the notes after the results.", "structure": {"cell": {"a": 4.192}, "sites": [["Ti", "3c", 0, 0.5, 0.5], ["Sn", "1a", 0, 0, 0]], "relaxed_in": "r²SCAN", "starting_structure": "a calculated one from the Materials Project"}, "values": {"log_moment_slope_with_log_volume": 0.82, "hydrostatic_bulk_modulus_GPa": 109}, "ground_state": {"method": "r²SCAN", "program": "dft", "energy_above_hull_meV_per_atom": 41, "magnetic_order": "ferromagnetic"}, "notes_on_the_results": {"notes": ["With 2% less and more volume (steps of 0.02 in ln V), and the shape and atoms relaxed, in the same magnetic order, the pressure changes by +2.27 and −2.10 GPa, which is a bulk modulus of 109 GPa.", "The integral of the spin density's size, which is 1.03 μB per atom, changes by −1.67% when squeezed and by +1.59% when stretched, so d ln m/d ln V is 0.82. The net moment changes by −0.056 and +0.052 μB per formula unit.", "The remaining notes are on the crystal's structure and ground state.", "The crystal lies 41 meV per atom above another structure of this formula, one built by analogy in space group Pm-3n."]}, "run_times": {"this_property": ["r²SCAN relaxation in a fixed cell, 5 runs (4 atoms, 2,916 k-points, spin-polarised, 1 step): 7 to 37 s each on 16 vCPUs (AMD EPYC), summing to 69 s."]}}